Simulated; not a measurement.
{"formula": "CsKZrS3", "space_group": "C2/c", "property": "point defect", "of": {"defect": "N on S's site", "site": ["S", "8f", 0.2179, 0.0408, 0.5029]}, "method": {"name": "HSE06 supercell at one k-point, with the atoms held where r²SCAN+rVV10 left them after a search in PBEsol, and corrected for its size", "program": "VASP 6.6.1, with our DFT code for the band gap and the permittivities, and pydefect 0.10.1 for the correction", "known_error": "Only two deep acceptors' levels were checked, which were 0.06 and 0.13 eV deeper than measured; it binds localised holes less deeply than our study in r²SCAN, by up to 2 eV in the widest gaps."}, "notes": ["Charges from +3 to −1 were calculated, in a supercell of 48 atoms whose images lie 11.3 Å apart. There, at one mean-value k-point, away from Γ, VASP relaxed 21 defect structures with PBEsol, and then, with r²SCAN+rVV10, the best at each charge that the defect held. A relaxation stops, often at its first step in the second functional, once it is predicted to gain under 4 meV more in the first or 8 meV in the second, and that gain is counted. One that runs out of steps may have up to 50 meV left. The size correction (after Kumagai and Oba) uses a static permittivity of 7.5 to 14.9 by axis. Of two sites it is on the one that is lowest at a charge of −1, by 1.39 eV in PBEsol. Its other charges were started only there, and on another site its levels may differ.", "VASP then ran HSE06 on six of the defect's structures and on the perfect cell, with the atoms held. Those are the states that were stable in r²SCAN or might become so, and the hybrid hasn't tested any other charge. The valence-band top is the perfect cell's highest level, moved by r²SCAN's step from its k-point to the true top, and the gap of 3.0 eV is HSE06's by our DFT code.", "Only the nearest neighbours are listed, so longer bonds may be left out.", "The remaining notes are on the crystal's structure and ground state.", "The gap in r²SCAN+rVV10 is typically 20 to 30% too narrow, by our tests."], "caution": "Some of these results are doubtful; see the notes after them.", "values": {"host_band_gap_eV": 3.0, "stable_charges": [3, 1, -1], "further_charges_may_be_stable": true, "transition_levels": [{"charges": "+3/+1", "above_valence_band_eV": 0.39, "below_conduction_band_eV": 2.61}, {"charges": "+1/-1", "above_valence_band_eV": 1.09, "below_conduction_band_eV": 1.91}]}, "structure": {"cell": {"a": 7.427, "b": 14.812, "c": 6.937, "beta": 102.75}, "sites": [["Cs", "4e", 0, 0.2561, 0.25], ["K", "4e", 0, 0.5879, 0.25], ["Zr", "4e", 0, 0.9522, 0.25], ["S", "4e", 0, 0.792, 0.25], ["S", "8f", 0.2179, 0.0408, 0.5029]], "relaxed_in": "r²SCAN+rVV10", "starting_structure": "a calculated one from the Alexandria database"}, "ground_state": {"method": "r²SCAN+rVV10", "program": "our DFT code", "energy_above_hull_meV_per_atom": 22, "magnetic_order": "none"}, "notes_on_the_results": {"notes": ["As the Fermi level rises through the gap, the defect's charge goes from +3 to +1, then −1. (+3/+1) lies 0.39 eV above the valence-band top and 2.61 eV below the conduction-band bottom. It takes more than one electron at once, but there the charge +2 lies 0.09 eV higher, so near that a negative U isn't shown. (+1/−1) lies 1.09 eV above the valence-band top and 1.91 eV below the conduction-band bottom. It takes more than one electron at once (negative U), and there the charge 0 lies 0.47 eV higher.", "Counting from the valence-band top, the study from r²SCAN+rVV10's energies, in the same gap, has (+3/+2) at 0.23 eV; (+2/+1) at 0.25 eV; (+1/0) at 0.87 eV; (0/−1) at 0.99 eV. That study's energy at a charge of 0 isn't plain r²SCAN's, whose self-interaction tends to spread a carrier. The trapped hole's energy is taken from its orbital, as calculated in the same structure without that carrier.", "At a charge of −1, it has 2 Zr at 1.98 to 2.01 Å and 2 K at 2.80 to 3.20 Å, where S had 2 Zr at 2.48 to 2.61 Å and 2 K at 3.06 to 3.09 Å, and lies 0.5 Å off the site. At a charge of +1, it has 1 S at 1.81 Å, 2 Zr at 2.08 to 2.11 Å and 1 K at 3.19 Å, where S had 2 Zr at 2.48 to 2.61 Å and 2 K at 3.06 to 3.09 Å (of which 1 K is now 4.73 Å away), and lies 1.7 Å off the site, and 2 S atoms have moved 0.6 to 0.8 Å off their sites. At a charge of +3, it has 1 S at 1.71 Å and 2 Zr at 1.99 to 2.22 Å, where S had 2 Zr at 2.48 to 2.61 Å and 2 K at 3.06 to 3.09 Å (of which 2 K are now 3.56 to 3.75 Å away), and lies 0.9 Å off the site, and one S atom has moved 1.8 Å towards the defect's site, and two S have formed a bond of 2.11 Å.", "With self-interaction taken out, the study in r²SCAN traps a hole 0.99 eV from the valence-band top, at a charge of 0. Methods can differ by half an eV or more on such a carrier, even on one structure.", "In the study in r²SCAN, the last hole at a charge of +3 is bound hardly more deeply, if at all, than one that traps itself in the perfect crystal, which gains 0.39 eV with its self-interaction avoided. So it may belong or pass to the host, and that charge may not be stable. HSE06 often makes so wide a gap too narrow, by a few tenths of an eV or, in the widest, by over 2 eV, so levels may lie further from one edge or both than is given, and one just inside the true gap may be missed."]}, "run_times": {"this_property": ["Our DFT code, r²SCAN single point, 2 runs (12 atoms): 10 s (24 k-points) and 27 s (120 k-points) on 4 vCPUs (Intel Xeon).", "Our DFT code, r²SCAN single point with band energies (12 atoms, 24 k-points, bands at 82 k-points): 7 s on 16 vCPUs (AMD EPYC).", "Our DFT code, r²SCAN single point with band energies, 2 runs (12 atoms): 17 s (60 k-points, bands at 4 k-points) and 24 s (24 k-points, bands at 40 k-points) on 4 vCPUs (Intel Xeon).", "Our DFT code, HSE06 single point with band energies (12 atoms, 24 k-points, bands at 2 k-points): 57 s on 16 vCPUs (AMD EPYC).", "Our DFT code, r²SCAN DFPT Γ-point phonons, permittivity and Born charges with their ground state (12 atoms, 45 k-points, further k-points of its own for the field's response): 44 s on 16 vCPUs (AMD EPYC).", "pydefect, finite-size charge corrections, 32 runs: 2 to 4 s each on 4 vCPUs, summing to 77 s.", "Its runs, timed or not, include those on the perfect crystal, and the semilocal search for the defect's structures."]}}